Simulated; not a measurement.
{"formula": "Nb12WO33", "space_group": "C2", "property": "surface energy and band edges", "of": {"face": "(0 0 1)", "termination": "half a plane of O, with O at 0.29 Å and Nb at 0.39 Å beneath it as cut"}, "method": {"name": "r²SCAN on a slab, with HSE06 for the band edges that are marked so", "program": "dft", "known_error": "In our tests on ten faces, ionisation energies were on average 0.4 eV off in HSE06 and 0.8 in r²SCAN, and up to 1.1 and 1.7 too low (MgO), and seven faces' affinities 0.3 and 0.4 eV off on average, and up to 0.9 and 1.2; the surface energy is untested."}, "notes": ["The band edges are the crystal's own, and leave out the face's states in the gap.", "The cut leaves half of one plane on each side, and a face that ends in a whole plane can have very different values.", "The cut breaks 11.7 Nb–O (1.90 to 2.28 Å) bonds per nm², for the two new faces together.", "The slab is bare and stoichiometric. A learned potential (PET-OMat) chose its cut and starting positions, from which r²SCAN relaxed it, with its middle held. A reconstruction may have been missed.", "The values leave out spin–orbit coupling.", "The remaining notes are on the crystal's structure and ground state.", "The gap in r²SCAN is typically 20 to 30% too narrow, by our tests."], "caution": "Some of these results are doubtful; see the notes after them.", "structure": {"cell": {"a": 22.432, "b": 3.822, "c": 17.837, "beta": 123.4}, "sites": [["Nb", "4c", 0.035, 0.0085, 0.2867], ["Nb", "4c", 0.0828, -0.0323, 0.619], ["Nb", "4c", 0.1311, 0.5122, 0.2324], ["Nb", "4c", 0.1333, 0.9962, 0.9543], ["Nb", "4c", 0.2011, 0.0061, 0.5262], ["Nb", "4c", 0.248, 0.5003, 0.1375], ["W", "2a", 0, 0.2537, 0], ["O", "2b", 0, -0.0071, 0.5], ["O", "4c", 0.0241, 0.0035, 0.6735], ["O", "4c", 0.0338, 0.5079, 0.0986], ["O", "4c", 0.0496, 0.0037, 0.8442], ["O", "4c", 0.0496, 0.5077, 0.2708], ["O", "4c", 0.072, 1.0018, 0.0137], ["O", "4c", 0.0903, 0.494, 0.6313], ["O", "4c", 0.1055, 0.0087, 0.2316], ["O", "4c", 0.1223, 0.007, 0.4038], ["O", "4c", 0.1479, 0.0019, 0.5749], ["O", "4c", 0.1494, 0.5006, 0.9908], ["O", "4c", 0.1748, -0.0022, 0.7504], ["O", "4c", 0.1793, 0.5054, 0.1763], ["O", "4c", 0.1969, 0.0029, 0.9189], ["O", "4c", 0.2067, 0.5074, 0.349], ["O", "4c", 0.2218, 0.5063, 0.5195], ["O", "4c", 0.2243, 1.0013, 0.1029]], "relaxed_in": "r²SCAN", "starting_structure": "a calculated one from the Materials Project", "slab": {"atoms": 184, "thickness_A": 29.8, "surface_cell": {"a": 3.82, "b": 22.43, "gamma": 90.0}}}, "values": {"surface_energy_J_per_m2": 1.33, "ionisation_energy_eV": 7.8, "electron_affinity_eV": 5.3, "ionisation_energy_hse06_eV": 8.55, "electron_affinity_hse06_eV": 5.11, "gap_at_face_eV": 0.33, "filled_surface_states_above_valence_top_eV": 2.16, "tensile_surface_stress_averaged_over_directions_N_per_m": 1.7, "outer_atoms_move_out_from_slab_middle_A": {"O": 0.2}}, "ground_state": {"method": "r²SCAN", "program": "dft", "energy_above_hull_meV_per_atom": 0, "magnetic_order": "none"}, "notes_on_the_results": {"notes": ["Another cut of this face, which the learned potential puts about as low or lower, wasn't calculated to the end or failed a check."]}, "run_times": {"this_property": ["The learned potential PET-OMat, first guess at the structure, which DFT may not use (46 atoms): 10 s on 4 vCPUs (Intel Xeon).", "The learned potential PET-OMat, screening and relaxations of candidate slabs, 6 runs: from 20 s (at most 128 atoms) to 13 min (at most 200 atoms, 7 faces) on 16 vCPUs, summing to 48 min.", "r²SCAN relaxation in a fixed cell, 4 runs (cell with vacuum): from 99 s (92 atoms, 5 k-points, 11 steps) to 13 min (184 atoms, 6 k-points, 21 steps) on 16 vCPUs (AMD EPYC), summing to 19 min.", "r²SCAN single point, 23 runs: from 24 s (46 atoms, 28 k-points) to 7.9 min (92 atoms, 200 k-points) on 16 vCPUs (AMD EPYC), summing to 68 min.", "r²SCAN single point, 3 runs (cell with vacuum): from 7.5 min (184 atoms, 40 k-points) to 10 min (230 atoms, 20 k-points) on 32 vCPUs (AMD EPYC), summing to 27 min.", "r²SCAN single point with band energies, 4 runs: from 19 s (46 atoms, 24 k-points, bands at 1 k-point) to 10 min (184 atoms, 16 k-points, bands at 15 k-points, cell with vacuum) on 16 vCPUs (AMD EPYC), summing to 16 min.", "HSE06 single point with band energies (46 atoms, 24 k-points, bands at 2 k-points): 92 s on 32 vCPUs (AMD EPYC).", "HSE06 single point (92 atoms, 4 k-points, cell with vacuum): 96 min on 32 vCPUs (AMD EPYC).", "HSE06 single point (92 atoms, 5 k-points, cell with vacuum): 2.9 h on 16 vCPUs (AMD EPYC).", "Together these used 154 vCPU-hours.", "These runs were for 7 cuts of its faces together."]}}